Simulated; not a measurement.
{"formula": "C4H6O7Sr", "space_group": "P2_1", "property": "Pockels effect", "method": {"name": "r²SCAN perturbation theory for χ⁽²⁾, the Raman tensors and the Born charges, and r²SCAN+rVV10 finite displacements for the vibrations at Γ, in a clamped cell at 0 K and at low optical frequency", "program": "The DFT code, with our own scripts for combining those by Veithen, Gonze and Ghosez's formula", "known_error": "The error of these figures isn't known, since our tests against measurement counted no such run."}, "notes": ["The groups that contain hydrogen are held in one orientation here. In a real crystal such groups often turn or are disordered, which can average their share of the effect away.", "The remaining notes are on the crystal's structure and ground state.", "The gap in r²SCAN+rVV10 is typically 20 to 30% too narrow, by our tests."], "caution": "Some of these results are doubtful; see the notes after them.", "values": {"largest_r_pm_per_V": null, "largest_n3r_pm_per_V": null, "largest_n3r_over_the_permittivity_along_the_field_pm_per_V": null}, "structure": {"cell": {"a": 6.537, "b": 7.041, "c": 7.748, "beta": 98.17}, "sites": [["Sr", "2a", 0.1062, -0.0011, 0.105], ["H", "2a", 0.0925, 0.1452, 0.4608], ["H", "2a", 0.2144, 0.7451, 0.5362], ["H", "2a", 0.3578, 0.1602, 0.8221], ["H", "2a", 0.3786, 0.2106, 0.4096], ["H", "2a", 0.438, 0.5292, 0.4045], ["H", "2a", 0.5049, 0.0348, 0.9515], ["C", "2a", 0.1465, 0.4929, 0.2514], ["C", "2a", 0.2066, 0.5937, 0.5674], ["C", "2a", 0.2865, 0.4753, 0.4263], ["C", "2a", 0.3512, 0.5556, 0.7373], ["O", "2a", 0.0011, 0.5399, 0.5819], ["O", "2a", 0.0781, 0.344, 0.1744], ["O", "2a", 0.1106, 0.6571, 0.1895], ["O", "2a", 0.2788, 0.4987, 0.8693], ["O", "2a", 0.3043, 0.2867, 0.49], ["O", "2a", 0.3698, 0.0371, 0.8778], ["O", "2a", 0.4583, 0.0803, 0.2676]], "relaxed_in": "r²SCAN+rVV10", "starting_structure": "a measured one from the Crystallography Open Database"}, "ground_state": {"method": "r²SCAN+rVV10", "program": "dft", "energy_above_hull_meV_per_atom": 120, "magnetic_order": "none"}, "notes_on_the_results": {"notes": ["This run failed a check, so its figures are only in these notes, as calculated, and aren't given as values. The polar vibrations' springs are so weak, above all that of the one at 53 cm⁻¹, that an error of 0.06 eV/Å² in the force constants could change the result by more than a quarter. That vibration's kinetic energy is 68% O and 16% Sr. Most of the result comes from the ions, and a proton lies in a short hydrogen bond. Harmonic vibrations describe such a bond poorly, since they leave out the proton's zero-point motion and tunnelling.", "The electrons' response keeps r²SCAN's own gap, which is about 5.2 eV on its k-mesh, though a mesh can miss the band edges. The cell is clamped, as above its acoustic resonances, so the part that a piezoelectric strain adds is left out.", "r in pm/V, with its electrons' and its ions' parts in brackets, and x along a, y along b and z normal to both: r₂₂ = −2.43 (+0.17, −2.60), r₃₂ = +2.35 (+0.07, +2.28), r₁₂ = +1.24 (−0.29, +1.53), r₅₂ = −0.94 (−0.10, −0.84), r₆₃ = −0.88 (−0.11, −0.77), r₄₁ = −0.61 (−0.10, −0.51), and the other independent entries are smaller.", "The largest coefficient for any polarisation of the light and direction of the field is 2.88 pm/V, for light polarised at θ = 30° from z and φ = 180° from x, and a field along b. The clamped permittivity along that field is 5.43.", "Of that coefficient, taken as positive, the electrons give +0.07 pm/V and the ions +2.82. The ions' largest part comes from the vibration at 53 cm⁻¹ (+2.43 pm/V, with its kinetic energy 68% on O and 16% on Sr). With the force constants stiffer by an assumed error of 0.06 eV/Å², the largest r would be about 1.82 pm/V. With them as much softer, it could change far more.", "The electrons' refractive index n at low frequency is 1.558 for light polarised along b; 1.561 at θ = 68° from z and φ = 180° from x; 1.593 at θ = 22° from z and φ = 0° from x (x lies along a, and z is normal to a and b). A field E changes the refractive index n by −n³rE/2.", "The product n³r reaches 11.2 pm/V, for about the same light and field as r.", "The ratio of n³r to the clamped permittivity along the field reaches 2.07 pm/V, for about the same light and field as r.", "A proton lies in a short hydrogen bond, which harmonic vibrations describe poorly, so the ions' part is rough.", "The remaining notes are on the crystal's structure and ground state.", "Learned potentials relaxed some other structures of this formula and put them higher, and DFT didn't calculate them, so one may still be lower."]}, "run_times": {"this_property": ["r²SCAN DFPT Raman tensors and χ⁽²⁾ with their ground state (36 atoms, 18 k-points, 3×3×3 k-mesh for the density and further k-points of its own for the field's response): 79 s on 16 vCPUs (AMD EPYC).", "r²SCAN+rVV10 finite-difference Γ-point phonons with their ground state (36 atoms, 36 k-points): 6.4 min on 16 vCPUs (AMD EPYC).", "r²SCAN DFPT permittivity and Born charges with their ground state (36 atoms, 36 k-points, further k-points of its own for the field's response): 44 s on 4 vCPUs (Intel Xeon Platinum 8488C).", "Together these used 2.1 vCPU-hours."]}}